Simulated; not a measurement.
{"what": "The least recoil energy that knocks SiH₃ off a surface, as in sputtering and in the ion step of plasma atomic layer etching", "surface": "Si(111), with one H on each top Si atom, then modified (added H: 8 in the cell, or 6.9 per nm²)", "kick": "It's given to the group SiH₃, led by its Si, along the outward normal. All its atoms get the same velocity, whereas a real collision usually hits one. Of a recoil of the Si alone, only 90% would be the motion of the group as a whole, so its threshold could be quite different.", "series": "Other records change the material, its ending, the modifier, its coverage, the kicked atoms or the angle.", "method": "Born–Oppenheimer molecular dynamics in plane-wave PAW DFT, with r²SCAN in VASP, a cutoff of 400 eV and no dipole correction. It has a shifted 2×2 mesh, Gaussian smearing of 0.08 eV, whose free energy it follows, and the PAW files H and Si.", "search": "The kicked atoms are given one common velocity, and the rest start still, at 0 K. Velocity Verlet moves them on VASP's forces, with no thermostat and a time step that keeps each move under about 0.1 Å. As bonds stretch, the electrons are solved again from spin-polarised starts, and a lower state is taken. A trial near the threshold then goes back to about where that state became the lower. The energy that it still gains is added to the outward motion of the kicked atoms and their ligands. A trial ends once the leading atom has turned back, or has come clear, with whatever it carries, by 2.5 Å more than the covalent radii's sum and at least 4 Å, or by 0.8 Å less once it's over the whole slab and pulled by under 0.2 eV/Å. One that does neither in 1.6 ps or 700 steps, or that nears the slab's next image, counts as not leaving. One that is clear counts as leaving if it has energy to spare. That is its kinetic energy along the normal, less the binding that remains and the numerical drift of the total energy, of which a hot molecule, or one with atoms that weren't kicked, is charged only its rise's share. The binding comes from the slab and the fragment calculated apart, each neutral and as it stands. Kicks are tried until one that takes it off and one that doesn't lie within 6%. That assumes that a stronger kick never does less, which can fail where the atom runs into others or can take them with it. Where that seemed likely, a weaker kick was tried too.", "limits": "This is one site and one direction, and counts only the first flight. What leaves is taken to be neutral, and the electrons stay in their lowest state that was found. Their total spin is free to change, which a real flight may be too quick for, and would then cost more. There are no vibrations, which would spread the threshold, and no spin–orbit coupling, which would lower it for a heavy open-shell atom. It isn't the ion energy at which sputtering begins, since an ion passes on only part of its energy, and that has to be turned outwards.", "check_against_measurements": "Three thresholds in r²SCAN were checked against electron-beam damage. A threshold's largest part is the energy to free an atom, which was checked by 24 elements' cohesive energies, without zero-point or spin–orbit terms. In r²SCAN those are a mean of 0.36 eV (6%) off, and the differences between elements 0.51 eV (25%), of which 94% have the right sign. The three thresholds meet the marks that were set beforehand, but those differences miss theirs, of 20%, so a comparison between elemental solids is rough. Si's own cohesive energy is 4.67 eV, 0.2% over its sublimation enthalpy at 298 K (CODATA, 1989). Its bonds to other elements weren't checked.", "slab": "H₂₆Si₅₄, over 115 Å². The slab was cut from the bulk crystal, with 3 bilayers and an H-capped back. The lowest bilayer and its H are held. The modified layer is the lowest, in r²SCAN+rVV10 in our DFT code, of those that learned potentials proposed after 5,371 trial structures. A plasma leaves a layer that is less ordered, and often thicker. Its lattice is r²SCAN+rVV10's, from our DFT code. Its free atoms were relaxed in r²SCAN in VASP, to a largest force of 0.03 eV/Å.", "threshold_in_r²SCAN": {"eV": 3.73, "between_eV": [3.652, 3.853], "found": "where the spare energy vanishes, by interpolation", "the_Si_leaves_just_above_it_as": "SiH₃", "ratio_to_the_frozen_removal_energy": 1.3}, "the_kicked_atoms": {"about": "In r²SCAN, before the kick. Bonds are judged by distance, up to 1.25 times the covalent radii's sum, but none is counted between a compound's cations, and only one for an H on a non-metal. Bader's charges scatter by about 0.1 e between like atoms, and divide a bond between the host's own atoms unreliably.", "kicked_mass_Da": 31.1, "depth_of_the_Si_under_the_highest_atom_Å": 0.68, "bonds_to_the_rest_Å": {"Si–Si": [2.35]}, "bonds_within_the_group_Å": {"Si–H": [1.48, 1.48, 1.49]}, "Bader_charges_e": {"the_kicked_Si": 1.91, "the_whole_group": 0.04, "mean_of_the_atoms_that_hold_it": {"Si": -0.01}}, "the_slab's_gap_on_these_k_points_eV": 1.59}, "frozen_removal_energy": {"about": "The energy to take the kicked atoms far away with every atom frozen, theirs and the slab's, as single points on the r²SCAN structure. The slab and the free atoms are each neutral, and each the lowest that a few starting spins led to. The other methods start from r²SCAN's electronic states, and only rVV10 has long-range dispersion. Nothing relaxes, so it's more than a desorption energy.", "eV": {"r²SCAN": 2.87, "r²SCAN+rVV10": 3.03, "PBEsol": 3.05, "RPBE": 2.52, "HSE06": 2.89}, "the_methods": "agree that it costs energy", "spread_eV": 0.53, "spread_%_of_r²SCAN's": 18.6, "moments_in_r²SCAN_μB": {"free SiH₃": 1, "the slab that is left": 1.0}}, "trials_in_r²SCAN": [{"kick_eV": 3.652, "outcome": "SiH₃ comes clear, but would fall back", "after_fs": 127, "steps_calculated": 61, "highest_rise_of_the_group's_centre_Å": 2.59, "kinetic_energy_along_the_normal_eV": 0.05, "binding_that_remains_eV": 0.1, "spare_eV": -0.09, "gained_by_changes_of_spin_state_eV": 0.03, "drift_of_the_total_energy_%_of_the_kick": 1.1}, {"kick_eV": 3.853, "outcome": "SiH₃ leaves", "after_fs": 104, "steps_calculated": 51, "highest_rise_of_the_group's_centre_Å": 2.72, "kinetic_energy_along_the_normal_eV": 0.3, "binding_that_remains_eV": 0.11, "spare_eV": 0.15, "gained_by_changes_of_spin_state_eV": 0.03, "drift_of_the_total_energy_%_of_the_kick": 1.1}, {"kick_eV": 4.315, "outcome": "SiH₃ leaves", "after_fs": 82, "steps_calculated": 40, "highest_rise_of_the_group's_centre_Å": 2.75, "kinetic_energy_along_the_normal_eV": 0.89, "binding_that_remains_eV": 0.11, "spare_eV": 0.74, "gained_by_changes_of_spin_state_eV": 0.03, "drift_of_the_total_energy_%_of_the_kick": 1.0}], "the_slowest_flight_that_left": {"about": "In r²SCAN, after the kick of 3.853 eV. The rise, the kinetic energy and the pull are along the normal, for the centre of mass of the kicked atoms with any ligands that hung on them, less any that have broken away. Their moment is that within the PAW spheres, which hold only part of it.", "columns": ["fs", "rise_Å", "kinetic_energy_eV", "the_cell's_potential_energy_eV", "pull_back_eV_per_Å", "moment_μB"], "rows": [[12.41, 0.58, 3.04, 0.78, 2.03, 0.0], [24.79, 1.07, 2.06, 1.62, 1.9, 0.0], [40.15, 1.55, 1.21, 2.38, 1.6, 0.0], [59.95, 2.01, 0.65, 3.0, 0.86, 0.23], [88.55, 2.5, 0.36, 3.36, 0.38, 0.28]], "hardest_pull_eV_per_Å": 2.04, "at_a_rise_of_Å": 0.66, "as_SiH₃_comes_clear": {"angle_from_the_normal_deg": 12, "kinetic_energy_of_its_sideways_motion_eV": 0.01, "kinetic_energy_of_its_rotation_and_vibration_eV": 0.0, "kinetic_energy_of_the_slab_eV": 0.31, "largest_move_of_an_atom_of_the_slab_Å": 0.4}}, "tests_of_the_method": {"The frozen removal energy in r²SCAN on a Γ-centred 3×3 mesh": {"eV": 2.87, "difference_eV": 0.0, "difference_%": 0.0}, "The frozen removal energy in r²SCAN with harder or semicore PAW files at 600 eV": {"eV": 2.86, "difference_eV": -0.01, "difference_%": -0.3}}, "structure": {"about": "In Å, with atoms counted from 0.", "cell": [[11.531, 0.0, 0.0], [-5.766, 9.986, 0.0], [0.0, 0.0, 25.6]], "symbols": ["Si", "Si", "Si", "Si", "Si", "Si", "Si", "Si", "Si", "Si", "Si", "Si", "Si", "Si", "Si", "Si", "Si", "Si", "H", "H", "H", "H", "H", "H", "H", "H", "H", "Si", "Si", "Si", "Si", "Si", "Si", "Si", "Si", "Si", "Si", "Si", "Si", "Si", "Si", "Si", "Si", "Si", "Si", "Si", "Si", "Si", "Si", "Si", "Si", "Si", "Si", "Si", "Si", "Si", "Si", "Si", "Si", "Si", "Si", "Si", "Si", "H", "H", "H", "H", "H", "H", "H", "H", "H", "H", "H", "H", "H", "H", "H", "H", "H"], "positions": [[1.922, 7.767, 3.496], [5.766, 1.11, 3.496], [3.844, 4.438, 3.496], [5.766, 7.767, 3.496], [9.609, 1.11, 3.496], [7.687, 4.438, 3.496], [-1.922, 7.767, 3.496], [1.922, 1.11, 3.496], [0.0, 4.438, 3.496], [0.0, 6.658, 4.28], [3.844, 0.0, 4.28], [1.922, 3.329, 4.28], [3.844, 6.658, 4.28], [7.687, 0.0, 4.28], [5.766, 3.329, 4.28], [-3.844, 6.658, 4.28], [0.0, 0.0, 4.28], [-1.922, 3.329, 4.28], [1.922, 7.767, 2.0], [5.766, 1.11, 2.0], [3.844, 4.438, 2.0], [5.766, 7.767, 2.0], [9.609, 1.11, 2.0], [7.687, 4.438, 2.0], [-1.922, 7.767, 2.0], [1.922, 1.11, 2.0], [0.0, 4.438, 2.0], [3.843, 6.667, 6.63], [7.684, 0.004, 6.623], [5.76, 3.346, 6.628], [-3.835, 6.661, 6.637], [-5.735, 9.958, 6.668], [-1.928, 3.287, 6.606], [0.004, 6.646, 6.612], [3.839, 0.002, 6.637], [1.922, 3.329, 6.632], [1.925, 5.553, 7.412], [-0.003, 8.869, 7.372], [3.85, 2.222, 7.413], [5.767, 5.567, 7.421], [3.828, 8.885, 7.424], [7.667, 2.22, 7.411], [-1.914, 5.504, 7.331], [-3.793, 8.854, 7.528], [0.0, 2.208, 7.409], [5.757, 5.624, 9.773], [3.738, 8.93, 9.773], [7.675, 2.314, 9.756], [-1.873, 5.541, 9.646], [-3.899, 8.96, 9.933], [-0.044, 2.261, 9.753], [1.927, 5.546, 9.759], [-3.891, 11.576, 12.904], [3.813, 2.254, 9.757], [3.848, 4.464, 10.505], [2.075, 7.628, 10.786], [5.751, 1.463, 10.786], [7.717, 4.544, 10.491], [5.661, 7.853, 10.54], [9.561, 1.164, 10.536], [-0.008, 4.466, 10.511], [-2.68, 8.142, 11.774], [1.867, 1.225, 10.583], [-1.735, 6.996, 9.936], [-0.016, 8.869, 8.863], [-2.569, 11.264, 13.498], [2.558, 7.374, 12.174], [0.737, 8.244, 10.893], [9.569, 1.165, 12.029], [-2.938, 6.716, 12.08], [5.751, 2.009, 12.174], [-4.167, 13.018, 13.13], [5.792, -0.007, 10.886], [-0.083, 4.508, 11.999], [7.756, 4.479, 11.98], [-1.225, 8.403, 11.824], [-3.32, 8.906, 12.88], [-4.946, 10.783, 13.581], [3.839, 4.453, 11.998], [5.616, 7.804, 12.033]], "held_atoms": [0, 1, 2, 3, 4, 5, 6, 7, 8, 9, 10, 11, 12, 13, 14, 15, 16, 17, 18, 19, 20, 21, 22, 23, 24, 25, 26], "kicked_atoms": [52, 65, 71, 77], "direction_of_the_kick": [0, 0, 1], "moves_of_over_0.2_Å_by_the_end_of_the_trial_at_3.853_eV": {"Si 49": [-0.02, 0.14, 0.23], "Si 50": [0.06, -0.02, 0.22], "Si 52": [-0.01, -0.19, 2.72], "Si 53": [-0.08, -0.03, 0.24], "Si 62": [-0.02, 0.05, 0.4], "H 65": [0.05, -0.24, 2.51], "H 71": [-0.11, -0.3, 3.03], "H 76": [0.16, -0.01, 0.2], "H 77": [0.09, -0.45, 2.48]}}, "run_times": ["r²SCAN relaxation in VASP (80 atoms): 188 s on 32 vCPUs (Intel Xeon).", "single point in VASP (r²SCAN), 9 runs (76 to 80 atoms): 86 to 467 s each on 32 vCPUs (AMD EPYC, Intel Xeon).", "single points of a free atom or molecule in VASP, in several spin states (r²SCAN), 5 runs (4 atoms): 48 to 155 s each on 16 vCPUs (AMD EPYC, Intel Xeon).", "a leg of a r²SCAN trajectory in VASP, 3 runs (80 atoms): 1,858 to 2,295 s each on 32 vCPUs (AMD EPYC, Intel Xeon).", "single points in VASP (r²SCAN, r²SCAN+rVV10, PBEsol, RPBE), 2 runs (76 to 80 atoms): 127 to 224 s each on 32 vCPUs (AMD EPYC).", "single points of a free atom or molecule in VASP, in several spin states (r²SCAN, r²SCAN+rVV10, PBEsol, RPBE) (4 atoms): 98 s on 16 vCPUs (AMD EPYC).", "r²SCAN single point in VASP, with Bader's charges by critic2 (80 atoms): 98 s on 32 vCPUs (AMD EPYC).", "single points in VASP (r²SCAN, HSE06), 2 runs (76 to 80 atoms): 733 to 1,285 s each on 32 vCPUs (AMD EPYC).", "single points of a free atom or molecule in VASP, in several spin states (r²SCAN, HSE06) (4 atoms): 109 s on 16 vCPUs (AMD EPYC)."]}